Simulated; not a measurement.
{"formula": "Pd10Au11Sn3", "space_group": "P4mm", "property": "relaxed structure and formation energy", "method": {"name": "r²SCAN", "program": "dft", "known_error": "On alloys and other crystals with few anions or none in our tests, it missed measured formation enthalpies by 0.05 eV per atom and volumes by 1.5% on average. Its competing phases and elements may have used any of our builds. Put on one zero, their energies agreed within 0.13 meV per atom in nine of ten, but about one magnetic run in fifty ended in another state."}, "notes": ["A learned potential took the relaxation's first steps, and DFT finished it. No distortion of lower symmetry was looked for, except any that an order of spins or orbitals brings, so the crystal may be unstable against one.", "The values with spin–orbit coupling rest on a further run, with no atom moved. All the others leave it out.", "The hull is built from a list of measured and predicted phases of these elements, in the same method. Most of those were relaxed by a learned potential and then loosely by DFT, which in a few left the potential's cell as it was.", "In our tests the cohesive energies of 22 transition metals missed by 0.4 eV per atom on average, and a compound carries its elements' errors in proportion.", "The states at the Fermi level are averaged over about 0.1 eV.", "A label such as Pd1 counts that element's sites, in the structure's order.", "The formation energy is relative to fcc Pd (ferromagnetic in r²SCAN, unlike the real metal; the moments lower that metal by about 10 meV per Pd atom), fcc Au and grey Sn.", "Our list of phases has no other structure of this formula, so none was compared.", "r²SCAN puts grey tin, the reference for Sn, about 0.1 eV per atom too far below white tin, the metal (against the real difference in Mehl et al., arXiv:2010.07168). So a metal's formation energy can be about 0.1 eV too high for each Sn atom, as our fit to measured intermetallics also finds, with a wide scatter. That changes its energy above the hull only where elemental Sn is a competing phase."], "values": {"formation_energy_eV_per_atom": -0.239, "energy_above_hull_meV_per_atom": 27, "cohesive_energy_eV_per_atom": 3.92, "band_gap_eV": 0.0, "states_at_fermi_level_per_eV_per_atom": 0.21, "unenhanced_sommerfeld_coefficient_mJ_per_K2_per_mol_of_atoms": 0.51, "density_g_per_cm3": 14.85, "volume_Å3_per_atom": 16.71, "magnetic_order": "none", "formation_energy_with_spin_orbit_eV_per_atom": -0.238, "band_gap_with_spin_orbit_eV": 0.0, "states_at_fermi_level_with_spin_orbit_per_eV_per_atom": 0.22, "dimensions_of_bonding": 3, "is_polar": true, "nearest_neighbours_Å": {"Pd–Sn": 2.76, "Pd–Au": 2.81, "Pd–Pd": 2.81, "Au–Au": 2.86}, "neighbours": {"Pd1": "4 Pd at 2.83 Å and 8 Au at 2.86 Å [cuboctahedron]", "Pd2 and Pd3": "8 Pd at 2.81 to 2.84 Å and 4 Sn at 2.86 Å [cuboctahedron]", "Pd4": "4 Sn at 2.86 Å, 4 Pd at 2.88 Å and 4 Au at 2.90 Å [cuboctahedron]", "Pd5": "2 Sn at 2.76 Å, 2 Au at 2.81 Å and 8 Pd (2 at 2.82, 2 at 2.83 and 4 at 2.86 Å) [cuboctahedron]", "Pd6 and Pd7": "4 Sn at 2.76 to 2.87 Å and 8 Pd at 2.81 to 2.88 Å [cuboctahedron]", "Au1, Au2, Au4, Au5 and Au7": "12 Au at 2.86 to 2.98 Å [cuboctahedron]", "Au3": "8 Pd (4 at 2.81 and 4 at 2.86 Å) and 4 Au at 2.88 Å [cuboctahedron]", "Au6": "8 Au (4 at 2.86, 2 at 2.92 and 2 at 2.98 Å), 2 Pd at 2.90 Å and 2 Sn at 3.03 Å [cuboctahedron]", "Au8": "10 Au at 2.86 to 2.94 Å and 2 Pd at 2.86 Å [cuboctahedron]", "Sn1 and Sn2": "12 Pd at 2.76 to 2.87 Å [cuboctahedron]", "Sn3": "8 Pd (4 at 2.76 and 4 at 2.86 Å) and 4 Au at 3.03 Å [cuboctahedron]"}, "shortest_distances_of_other_pairs_Å": {"Sn–Sn": 3.92}, "lowest_mixture_of_other_formulas": [{"formula": "Pd3Sn", "space_group": "Pm-3m", "share_of_atoms": 0.5, "formation_energy_eV_per_atom": -0.5, "structure_is_from": "the Materials Project"}, {"formula": "PdAu8", "space_group": "I4/mmm", "share_of_atoms": 0.375, "formation_energy_eV_per_atom": -0.044, "structure_is_from": "OQMD"}, {"formula": "Au", "share_of_atoms": 0.125}], "energy_above_that_mixture_meV_per_atom": 27}, "structure": {"cell": {"a": 4.041, "c": 24.557}, "sites": [["Pd", "1a", 0, 0, 0], ["Pd", "1a", 0, 0, 0.1608], ["Pd", "1a", 0, 0, 0.3216], ["Pd", "1a", 0, 0, 0.4853], ["Pd", "2c", 0.5, 0, 0.0807], ["Pd", "2c", 0.5, 0, 0.2402], ["Pd", "2c", 0.5, 0, 0.4015], ["Au", "1a", 0, 0, 0.6558], ["Au", "1a", 0, 0, 0.8305], ["Au", "1b", 0.5, 0.5, 0.0012], ["Au", "1b", 0.5, 0.5, 0.6591], ["Au", "1b", 0.5, 0.5, 0.8318], ["Au", "2c", 0.5, 0, 0.5699], ["Au", "2c", 0.5, 0, 0.7443], ["Au", "2c", 0.5, 0, 0.9176], ["Sn", "1b", 0.5, 0.5, 0.1571], ["Sn", "1b", 0.5, 0.5, 0.3184], ["Sn", "1b", 0.5, 0.5, 0.4779]], "relaxed_in": "r²SCAN", "before_relaxation": {"source": "a calculated one from the Open Quantum Materials Database", "space_group": "P4mm", "cell": {"a": 4.07, "c": 24.623}, "sites": [["Pd", "1a", 0, 0, 0], ["Pd", "1a", 0, 0, 0.1606], ["Pd", "1a", 0, 0, 0.3214], ["Pd", "1a", 0, 0, 0.4845], ["Pd", "2c", 0.5, 0, 0.0806], ["Pd", "2c", 0.5, 0, 0.24], ["Pd", "2c", 0.5, 0, 0.4013], ["Au", "1a", 0, 0, 0.6556], ["Au", "1a", 0, 0, 0.8301], ["Au", "1b", 0.5, 0.5, 0.001], ["Au", "1b", 0.5, 0.5, 0.6585], ["Au", "1b", 0.5, 0.5, 0.8317], ["Au", "2c", 0.5, 0, 0.5695], ["Au", "2c", 0.5, 0, 0.7439], ["Au", "2c", 0.5, 0, 0.9173], ["Sn", "1b", 0.5, 0.5, 0.1575], ["Sn", "1b", 0.5, 0.5, 0.3188], ["Sn", "1b", 0.5, 0.5, 0.4784]]}}, "notes_on_the_results": {"notes": ["The relaxed crystal is itself among the listed phases, one from OQMD.", "No lower state came from starting with parallel or opposed spins."]}, "run_times": {"relaxation_and_ground_state": ["The learned potential PET-MAD, first guess at the structure, which DFT may not use (24 atoms): 11 s on 4 vCPUs (Intel Xeon).", "r²SCAN single point, 3 runs (24 atoms): from 61 s (32 k-points, spin-polarised) to 66 s (72 k-points, light settings) on 4 vCPUs (Intel Xeon), summing to 3.1 min.", "r²SCAN single point, 10 runs: from 16 s (24 atoms, 72 k-points, spin-polarised, light settings) to 96 s (48 atoms, 72 k-points, spin-polarised, light settings) on 16 vCPUs, summing to 6.5 min.", "r²SCAN relaxation (24 atoms, 98 k-points, 4 steps): 43 s on 16 vCPUs (Intel Xeon).", "r²SCAN single point with band energies (24 atoms, 128 k-points, bands at 70 k-points): 70 s on 16 vCPUs (Intel Xeon).", "r²SCAN single point with density of states (24 atoms, 50 k-points, 400-point k-mesh for the density of states): 97 s on 16 vCPUs (Intel Xeon).", "r²SCAN+SOC single point with density of states (24 atoms, 50 k-points, 400-point k-mesh for the density of states): 1.9 min on 16 vCPUs (Intel Xeon).", "Together these used 3.4 vCPU-hours."]}}